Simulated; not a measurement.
{"formula": "Pb2Nb2O3(SeO3)4", "space_group": "C2/c", "property": "the band gap in LAK, TASK, mTASK or HLE17, semilocal stand-ins for a hybrid", "method": {"name": "a meta-GGA made for gaps, starting from the crystal as relaxed in r²SCAN", "program": "VASP 6.6.1", "settings": {"functional": "HLE17"}, "run_in": "HLE17", "in_general": "Each meta-GGA is self-consistent on the ground state's structure and magnetic order, without spin–orbit coupling. Against measured gaps, our mean signed errors for s–p semiconductors and for insulators over 4.5 eV were: TASK +0.1 and −0.5 eV, mTASK +0.4 and +0.5, LAK −0.2 and −2.4, HLE17 −0.3 and −1.7, and r²SCAN −0.6 and −2.5. All were low for oxides with empty d shells, and TASK averaged −0.7 in oxides and fluorides. VASP gives the levels, and our own scripts find the band edges. Any check in GPAW calls Libxc through a wrapper of our own for LAK and HLE17, and makes some of its PAW files afresh.", "caveats": ["HLE17's authors scaled its exchange and correlation empirically, partly to match semiconductors' measured band gaps, and this crystal may have been among those used."]}, "values": {"band_gap_in_HLE17_in_eV": 2.81, "excess_of_the_least_direct_gap_over_the_band_gap_in_HLE17_in_eV": 0.02}, "structure": {"cell": {"a": 26.686, "b": 7.062, "c": 7.706, "beta": 94.37}, "sites": [["Pb", "8f", 0.2033, 0.1111, 0.3125], ["Nb", "8f", 0.071, 0.492, 0.2385], ["Se", "8f", 0.0797, 0.0754, 0.5147], ["Se", "8f", 0.1888, 0.3911, 0.9384], ["O", "4e", 0, 0.4974, 0.25], ["O", "8f", 0.0747, 0.2286, 0.6891], ["O", "8f", 0.0754, 0.2236, 0.3363], ["O", "8f", 0.0753, 0.4259, 0.0149], ["O", "8f", 0.1407, 0.0221, 0.5307], ["O", "8f", 0.1485, 0.4957, 0.2866], ["O", "8f", 0.217, 0.2343, 0.813], ["O", "8f", 0.2339, 0.4373, 0.4515]], "relaxed_in": "r²SCAN", "starting_structure": "a measured one from the Crystallography Open Database"}, "notes_on_the_results": {"notes": ["Band gap in HLE17, by VASP, on the structure that r²SCAN gave: 2.81 eV, indirect, from a point near k = (0.49, 0.42, −0.14) to Γ. The least direct gap is 2.82 eV, at a point near k = (0.26, 0.39, −0.14). Here k is in the reciprocal axes of the conventional cell.", "Band gap in r²SCAN itself, by our DFT code in the ground state: 3.05 eV, indirect, from a point near k = (0.47, 0.42, −0.15) to a point near k = (0, 0.25, 0)."]}, "run_times": {"this_calculation": ["VASP, HLE17 ground state and band-edge search (46 atoms, 15 k-points): 57 min on 16 vCPUs (Intel Xeon)."]}}